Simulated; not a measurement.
{"formula": "SnTaTe2", "space_group": "P6_3/mmc", "property": "Mössbauer parameters", "of": {"nucleus": "119Sn"}, "method": {"name": "r²SCAN+rVV10", "program": "dft", "known_error": "In our tests its isomer shifts missed 27 measured ones by 0.12 mm/s on average, and its splittings were typically a quarter off, and too large for tin(II)."}, "notes": ["The parameters are for atoms at rest. Velocities are for the γ ray of 23.87 keV. The splitting has the sign of eQVzz, for the excited level's tabulated quadrupole moment Q of −132 mb (Stone, IAEA, INDC(NDS)-0833, 2021).", "The isomer shift is against CaSnO₃ or SnO₂, from the density at the nucleus by a straight line that is fitted to the measured shifts of 27 sites. How well it ranks similar crystals hasn't been tested.", "Spin–orbit coupling is left out, which can move the gradients at and beside Sn, Ta and Te. In our tests it moved some heavy elements' by next to nothing, and Bi's in Bi₂Se₃ by over half."], "values": {"sites": {"Sn": {"isomer_shift_mm_per_s": 3.16, "quadrupole_splitting_mm_per_s": -0.87, "Vzz_1e21_V_per_m2": 10.5, "asymmetry": 0, "Vzz_axis": "along c (towards a neighbouring Te)"}}}, "structure": {"cell": {"a": 3.612, "c": 19.801}, "sites": [["Sn", "2a", 0, 0, 0], ["Ta", "2c", "1/3", "2/3", 0.25], ["Te", "4e", 0, 0, 0.1582]], "relaxed_in": "r²SCAN+rVV10", "starting_structure": "a guess, made by putting other elements into another crystal's structure, and relaxing or resizing it with learned potentials"}, "ground_state": {"method": "r²SCAN+rVV10", "program": "dft", "energy_above_hull_meV_per_atom": 110, "magnetic_order": "none"}, "notes_on_the_results": {"notes": ["By Löwdin's projections, Sn's valence shell holds 1.82 s and 2.17 p electrons, of which the p orbital along the axis of Vzz holds 0.62 electrons, and the two across it 0.78 each on average. These counts move charge from anions to cations, so they compare only between sites with like neighbours, and to about 0.03 electron. In our tests an imbalance of under 0.2 electron followed the gradient poorly. In a few test crystals an s electron was worth about +3.6 mm/s of shift, and a p electron −0.4."]}, "run_times": {"this_property": ["r²SCAN+rVV10 single point with electric field gradients, 2 runs (8 atoms): 9 s (2,645 k-points) and 10 s (1,200 k-points) on 16 vCPUs.", "r²SCAN+rVV10 single point (8 atoms, 588 k-points): 13 s on 4 vCPUs (AMD EPYC).", "Together these used 5.9 vCPU-minutes."]}}